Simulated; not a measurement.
{"formula": "Ba4AuSi22", "space_group": "Ama2", "property": "orbital make-up of the electronic states", "method": {"name": "r²SCAN, with Löwdin's projections of the states", "program": "our DFT code", "known_error": "In our tests on 61 crystals, our DFT code and VASP agreed within 0.05 eV on a centre and 1 point on a share nine times in ten, but another choice of orbitals often changes a share by 10 to 60% of itself, and typically moves a centre by 0.1 eV, or by 0.3 for an early metal's d and 0.7 for a metal's p."}, "notes": ["Our DFT code projects the states on free atoms' orbitals, made orthogonal by Löwdin's method, and our own script averages over energy, so counts and shares are approximate.", "A shell's centre is the mean energy of the middle 80% of its filled states, over all its element's atoms, and its marks are the means around their 10% and 90% points. Its count includes its share of the bonds, so a formally empty shell has one too.", "Energies are from the Fermi level, and states are counted down to −12 eV, or −17 for Ba 5p and Si 3p. A shell may have gaps between its marks, so its centre is a mean and needn't be a level. Weight in a distant band can pull a mark far out, and the centre too.", "Densities of states are of both spins, and are converged to about 5%, except beside narrow peaks and in dips. Those at the Fermi level are averaged over about 0.1 eV, so beside a steep edge they take in its tail.", "The rest of the states lies in shells that aren't named, such as most elements' outer s, or in no orbital, as between the atoms. Most metals' empty p shells aren't projected on, so their neighbours' counts and shares take in part of that weight.", "The empty d shell of Ba is projected on for the shares, and not for the counts.", "The d shell of Ba is wide enough to take in part of the neighbours' states, so its weight at the Fermi level can be too high.", "These states are calculated without spin–orbit coupling, which would split Au 5d and Ba 5p."], "values": {"filled_shells": {"Ba 5p": {"electrons_per_atom": 6.0, "centre_eV": -14.54, "lower_mark_eV": -14.7, "upper_mark_eV": -13.1}, "Au 5d": {"electrons_per_atom": 9.6, "centre_eV": -5.8, "lower_mark_eV": -7.0, "upper_mark_eV": -3.8}, "Si 3p": {"electrons_per_atom": 3.0, "centre_eV": -4.52, "lower_mark_eV": -9.5, "upper_mark_eV": -1.7}}, "states_at_the_fermi_level_per_eV_per_atom": 0.47, "mean_states_per_eV_per_atom_in_ranges_from_the_fermi_level": {"−1.5 to 0 eV": 0.2, "−0.3 to 0 eV": 0.38, "0 to 0.3 eV": 0.43, "0 to 1.5 eV": 0.53}, "shares_at_the_fermi_level_percent": {"Si 3p": 56, "Ba 5d": 23, "the rest": 20}, "states_at_the_fermi_level_per_eV_per_atom_of_its_element": {"Ba 5d": 0.73, "Au 5d": 0.055, "Si 3p": 0.32}}, "structure": {"cell": {"a": 10.457, "b": 14.66, "c": 14.66}, "sites": [["Ba", "4a", 0, 0, 0], ["Ba", "4b", 0.25, 0.1205, 0.3532], ["Ba", "4b", 0.25, 0.2514, 0.7395], ["Ba", "4b", 0.25, 0.3658, 0.1067], ["Au", "4b", 0.25, 0.1238, 0.1132], ["Si", "4a", 0, 0, 0.4867], ["Si", "4b", 0.25, 0.0371, 0.8321], ["Si", "4b", 0.25, 0.1559, 0.9494], ["Si", "4b", 0.25, 0.3413, 0.5264], ["Si", "4b", 0.25, 0.374, 0.364], ["Si", "4b", 0.25, 0.4604, 0.6473], ["Si", "8c", 0.0553, 0.1927, 0.1783], ["Si", "8c", 0.0562, 0.3115, 0.2962], ["Si", "8c", 0.0652, 0.2475, 0.5533], ["Si", "8c", 0.0625, 0.2481, 0.9226], ["Si", "8c", 0.063, 0.4328, 0.74], ["Si", "8c", 0.0661, 0.0637, 0.738], ["Si", "8c", 0.1235, 0.4019, 0.8928], ["Si", "8c", 0.1322, 0.0942, 0.5848]], "relaxed_in": "r²SCAN", "starting_structure": "a calculated one from the Materials Project"}, "ground_state": {"method": "r²SCAN", "program": "our DFT code", "energy_above_hull_meV_per_atom": 40, "magnetic_order": "none"}, "notes_on_the_results": {"notes": ["Within 1.5 eV of the Fermi level the density of states, per eV and atom and averaged over about 0.1 eV, is highest (0.63) at the upper end of that range. Within 1.5 eV of the Fermi level it is lowest (0.012) at −0.85 eV."]}, "run_times": {"this_property": ["Our DFT code, r²SCAN single point with density of states, 2 runs (54 atoms, 4×4×4 k-mesh, 7×7×7 k-mesh for the density of states): 11 min each on 16 vCPUs (Intel Xeon).", "Of these, the runs added for the analysis of the shells (methods run: r²SCAN) used 2.8 vCPU-hours.", "Of these, the runs added for the analysis of the Fermi level (methods run: r²SCAN) used 2.9 vCPU-hours.", "A calculation may also rest on runs that weren't added for it."]}}